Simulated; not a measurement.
{"formula": "AlPO4", "space_group": "Cmcm", "property": "electric field gradients and quadrupole couplings", "method": {"name": "r²SCAN", "program": "dft", "known_error": "In our tests on 74 crystals, 83 quadrupole couplings of various elements lay typically 10% from the measured ones, and within 25% four times in five, though small ones can be far off."}, "notes": ["The gradients are for atoms at rest. Vzz is the tensor's principal value of largest size. A coupling is the size of eQVzz/h, for the isotope's tabulated quadrupole moment Q (Stone, IAEA, INDC(NDS)-0833, 2021). A site's number counts its element's sites in the structure's order.", "The remaining notes are on the crystal's structure and ground state.", "A real form can lie above another if it is made at high pressure or temperature. DFT can also misrank two forms, as r²SCAN puts rutile above anatase, and hcp Co above bcc.", "The gap in r²SCAN is typically 20 to 30% too narrow, by our tests."], "caution": "Some of these results are doubtful; see the notes after them.", "structure": {"cell": {"a": 5.109, "b": 7.568, "c": 5.994}, "sites": [["Al", "4a", 0, 0, 0], ["P", "4c", 0, 0.3472, 0.25], ["O", "8f", 0, 0.2364, 0.0414], ["O", "8g", 0.2494, 0.4688, 0.25]], "relaxed_in": "r²SCAN", "starting_structure": "a calculated one from the Materials Project"}, "values": {"sites": {"Al": {"Vzz_1e21_V_per_m2": -3.67, "asymmetry": 0.16, "Vzz_axis": "towards a neighbouring O", "isotope": "27Al", "quadrupole_coupling_size_MHz": 13.0, "highest_NQR_line_MHz": 3.89}, "P": {"Vzz_1e21_V_per_m2": 1.47, "asymmetry": 0.94}, "O1": {"Vzz_1e21_V_per_m2": 10.3, "asymmetry": 0.43, "isotope": "17O", "quadrupole_coupling_size_MHz": 6.4, "highest_NQR_line_MHz": 1.86}, "O2": {"Vzz_1e21_V_per_m2": 10.2, "asymmetry": 0.85, "isotope": "17O", "quadrupole_coupling_size_MHz": 6.31, "highest_NQR_line_MHz": 1.71}}}, "ground_state": {"method": "r²SCAN", "program": "dft", "energy_above_hull_meV_per_atom": 55, "magnetic_order": "none"}, "notes_on_the_results": {"notes": ["By Löwdin's projections, Al's p orbital along the axis of Vzz holds 0.43 electrons, and the two across it 0.39 each on average. These counts move charge from anions to cations, so they compare only between sites with like neighbours, and to about 0.03 electron. In our tests an imbalance of under 0.2 electron followed the gradient poorly.", "Where the asymmetry is near 1, Vzz's sign and axis say little.", "The remaining notes are on the crystal's structure and ground state.", "The crystal lies 55 meV per atom above another structure of this formula, a measured one (COD 9010367) in space group P3_121."]}, "run_times": {"this_property": ["r²SCAN single point with electric field gradients (12 atoms, 320 k-points): 9 s on 4 vCPUs (AMD EPYC).", "r²SCAN single point (12 atoms, 320 k-points): 10 s on 4 vCPUs (AMD EPYC).", "Together these used 76 vCPU-seconds."]}}